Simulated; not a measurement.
{"formula": "Mg(OH)2", "space_group": "P-3m1", "property": "the optical frequencies, with the atoms that move in each", "method": {"name": "lattice dynamics at Γ, starting from the crystal as relaxed in r²SCAN0", "program": "our DFT code", "run_in": "r²SCAN0", "as_run": ["Our DFT code calculated the vibrations at Γ by perturbation theory in r²SCAN0, for the relaxed crystal."], "in_general": "The harmonic frequencies at the zone centre of the primitive cell are calculated in the ground state's own method and magnetic order, for a metal or an insulator. They leave out the longitudinal shift, anharmonicity and the rest of the zone, so they can't show that a crystal is stable. Against 15 or more crystals' measurements, r²SCAN's and HSE06's highest frequency was typically 2 or 3% off, more if soft. Our DFT code gives the force constants, or VASP the forces on displaced atoms, from which our own scripts take them. The scripts impose the crystal's symmetry and the acoustic sum rule, and find the modes."}, "notes": ["Our DFT code calculated the vibrations at Γ by perturbation theory in r²SCAN0, for the relaxed crystal."], "values": {"lowest_optical_vibration_at_Γ_in_cm⁻¹": 293, "highest_vibration_at_Γ_without_the_longitudinal_shift_in_cm⁻¹": 3959}, "structure": {"cell": {"a": 3.123, "c": 4.671}, "sites": [["Mg", "1a", 0, 0, 0], ["O", "2d", "1/3", "2/3", 0.2213], ["H", "2d", "1/3", "2/3", 0.4251]], "relaxed_in": "r²SCAN0", "starting_structure": "a measured one from the Crystallography Open Database"}, "notes_on_the_results": {"notes": ["Optical vibrations at Γ in cm⁻¹, each with the element that has the largest share of its kinetic energy: 293 (×2, 99% O), 383 (×2, 58% Mg), 428 (×2, 91% H), 470 (94% O), 502 (58% Mg), 848 (×2, 99% H), 3921 (94% H), 3959 (94% H). In a polar crystal these are the transverse frequencies.", "Each element's frequency in cm⁻¹, if one of its atoms moved in every primitive cell, all in step, with the other atoms held, as a root mean square over sites and directions: Mg 326, O 635 and H 2275. That leaves out the forces between an atom and its own copies, the nearest 3.1 Å away, so an atom that moved alone could be far faster. The root mean square of all the frequencies at Γ, with the three acoustic ones as zero, is 1501 cm⁻¹."]}, "run_times": {"this_calculation": ["Our DFT code, r²SCAN0 DFPT Γ-point phonons with their ground state (5 atoms, 288 k-points): 1.9 min on 16 vCPUs (Intel Xeon)."]}}